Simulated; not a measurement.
{"formula": "Ge3As2Te6", "space_group": "R-3m", "property": "vacancy", "of": {"defect": "Ge vacancy", "charge": 0}, "method": {"name": "r²SCAN+rVV10 supercell, relaxed in a fixed cell", "program": "dft", "known_error": "In 25 pure metals the vacancy's energy was 0.3 eV from the measured one on average and up to 1.1 eV off, and five vacancies other than O's in compounds with a gap were 0.2 to 1.1 eV too low; no alloy or metallic compound was checked, and of magnetic compounds only two oxides, whose O vacancies were 0.3 and 0.9 eV too high."}, "notes": ["Only the neutral defect was calculated, though in a crystal with a gap a charged one may cost less.", "An element's sites are numbered in the order in which the structure lists them.", "The values leave out spin–orbit coupling.", "The remaining notes are on the crystal's structure and ground state.", "The ground state's two gaps alone don't show whether spin–orbit coupling has inverted the bands.", "With spin–orbit coupling a gap in r²SCAN+rVV10 is usually too narrow, unless the bands are inverted, so it needn't be nearer the real one than the gap without."], "caution": "The crystal's structure or ground state is in some doubt; see the notes after the results.", "values": {"formation_energy_with_its_atom_put_in_its_element_eV": null, "element_as": null, "change_of_net_moment_muB": null}, "structure": {"cell": {"a": 4.131, "c": 60.477}, "sites": [["Ge", "3a", 0, 0, 0], ["Ge", "6c", 0, 0, 0.2754], ["As", "6c", 0, 0, 0.4499], ["Te", "6c", 0, 0, 0.086], ["Te", "6c", 0, 0, 0.1914], ["Te", "6c", 0, 0, 0.362]], "relaxed_in": "r²SCAN+rVV10", "starting_structure": "a calculated one from the Materials Project"}, "ground_state": {"method": "r²SCAN+rVV10", "program": "dft", "energy_above_hull_meV_per_atom": 34, "magnetic_order": "none"}, "notes_on_the_results": {"notes": ["Its energy isn't settled. The crystal itself has a lower form, into which the defect lets it relax. With the atom put back, the supercell of 77 atoms relaxes to 6 meV per atom under the crystal, or 0.44 eV in all. There As has moved furthest, by 0.24 Å, and to within 0.1 Å the space group is Cm. In a supercell of 77 atoms that repeats every 10.9 Å, the calculation gave −0.20 eV for the vacancy on Ge2, against Ge (space group Fd-3m). That is after 0.39 eV was taken off, by an estimate, for electrons or holes that crowd the bands. The vacancy is set against the supercell relaxed without it, which lies 0.44 eV under the undistorted crystal. A lone vacancy's energy in this crystal may be very different, so nothing here counts as a value. A learned potential (PET-OMat) gave DFT its first guess. Nine further starting structures for DFT had a new bond or two between the vacancy's anions. Those gave no clearly lower form.", "The remaining notes are on the crystal's structure and ground state.", "In r²SCAN+rVV10, a gap as narrow as this crystal's is often half the real one, or less."]}, "run_times": {"this_property": ["The learned potential PET-OMat, relaxations of a supercell with a vacancy (76 atoms, 2 defect positions): 42 s on 16 vCPUs (AMD EPYC).", "r²SCAN+rVV10 relaxation in a fixed cell, 13 runs (12 k-points): from 2.5 min (76 atoms, 6 steps) to 8.2 min (76 atoms, 15 steps) on 16 vCPUs (AMD EPYC), summing to 68 min.", "r²SCAN+rVV10 single point, 30 runs: from 55 s (76 atoms, 12 k-points) to 5.0 min (76 atoms, 12 k-points, spin-polarised) on 16 vCPUs (AMD EPYC), summing to 87 min.", "r²SCAN+rVV10 single point, 2 runs (11 atoms): 16 s (84 k-points) and 27 s (168 k-points) on 4 vCPUs (AMD EPYC).", "Together these used 42 vCPU-hours.", "Its runs, timed or not, include those on the perfect crystal, but not any shared ones behind its element's energy."]}}